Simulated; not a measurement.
{"formula": "TeO2", "space_group": "P2_12_12_1", "property": "surface energy and band edges", "of": {"face": "(0 0 1)", "termination": "O, with Te at 0.55 Å beneath it as cut"}, "method": {"name": "r²SCAN on a slab, with HSE06 for the band edges that are marked so", "program": "dft", "known_error": "In our tests on ten faces, ionisation energies were on average 0.4 eV off in HSE06 and 0.8 in r²SCAN, and up to 1.1 and 1.7 too low (MgO), and seven faces' affinities 0.3 and 0.4 eV off on average, and up to 0.9 and 1.2; the surface energy is untested."}, "notes": ["The cut breaks 9.2 Te–O (2.07 Å) bonds per nm², for the two new faces together.", "The slab is bare and stoichiometric. A learned potential (PET-OMat) chose its cut and starting positions, from which r²SCAN relaxed it, with its middle held. A reconstruction may have been missed.", "The remaining notes are on the crystal's structure and ground state.", "The gap in r²SCAN is typically 20 to 30% too narrow, by our tests.", "With spin–orbit coupling a gap in r²SCAN is usually too narrow, so it needn't be nearer the real one than the gap without."], "values": {"surface_energy_J_per_m2": 0.59, "ionisation_energy_eV": 7.27, "electron_affinity_eV": 3.78, "ionisation_energy_hse06_eV": 7.79, "electron_affinity_hse06_eV": 3.54, "gap_at_face_eV": 3.49, "tensile_surface_stress_averaged_over_directions_N_per_m": 0.6, "outer_atoms_move_out_from_slab_middle_A": {"O": 0.17}}, "structure": {"cell": {"a": 4.433, "b": 4.882, "c": 8.785}, "sites": [["Te", "4a", 0.1184, 0.0321, 0.3975], ["O", "4a", 0.1712, 0.2464, 0.2246], ["O", "4a", 0.2252, 0.3572, 0.5397]], "relaxed_in": "r²SCAN", "starting_structure": "a measured one from the Crystallography Open Database", "slab": {"atoms": 36, "thickness_A": 26.4, "surface_cell": {"a": 4.43, "b": 4.88, "gamma": 90.0}}}, "ground_state": {"method": "r²SCAN", "program": "dft", "energy_above_hull_meV_per_atom": 0, "magnetic_order": "none"}, "notes_on_the_results": {"notes": ["The values leave out spin–orbit coupling, which takes the crystal's gap from 3.49 to 3.36 eV, and can move both band edges.", "Another cut of this face gives 0.48 J/m²."]}, "run_times": {"this_property": ["The learned potential PET-OMat, first guess at the structure, which DFT may not use (12 atoms): 8 s on 4 vCPUs (Intel Xeon).", "The learned potential PET-OMat, screening and relaxations of candidate slabs, 3 runs (at most 128 atoms): from 67 s (1 face) to 13 min (14 faces) on 16 vCPUs (AMD EPYC), summing to 16 min.", "r²SCAN relaxation in a fixed cell, 8 runs (cell with vacuum): from 18 s (24 atoms, 16 k-points, 9 steps) to 48 s (60 atoms, 8 k-points, 8 steps) on 16 vCPUs (AMD EPYC), summing to 4.4 min.", "r²SCAN single point, 10 runs: from 8 s (12 atoms, 75 k-points) to 57 s (36 atoms, 10 k-points, cell with vacuum) on 4 vCPUs (AMD EPYC), summing to 3.8 min.", "r²SCAN single point, 5 runs (cell with vacuum): from 19 s (36 atoms, 25 k-points) to 28 s (60 atoms, 15 k-points) on 16 vCPUs (AMD EPYC), summing to 1.9 min.", "r²SCAN single point with band energies, 4 runs (cell with vacuum): from 50 s (36 atoms, 25 k-points, bands at 33 k-points) to 72 s (60 atoms, 15 k-points, bands at 26 k-points) on 16 vCPUs (AMD EPYC), summing to 4.0 min.", "r²SCAN single point with band energies, 2 runs (12 atoms, bands at 1 k-point): 6 s (32 k-points) and 8 s (75 k-points) on 4 vCPUs (AMD EPYC).", "HSE06 single point with band energies (12 atoms, 32 k-points, bands at 4 k-points): 17 s on 16 vCPUs (AMD EPYC 9R45).", "HSE06 single point, 4 runs (cell with vacuum): from 95 s (24 atoms, 9 k-points) to 6.8 min (36 atoms, 6 k-points) on 16 vCPUs (AMD EPYC), summing to 16 min.", "Together these used 12 vCPU-hours.", "These runs were for 4 cuts of its faces together."]}}